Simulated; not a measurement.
{"formula": "NaAgMn2Br6", "space_group": "R3", "property": "relaxed structure and formation energy", "method": {"name": "r²SCAN+U+rVV10 (U = 1.7 eV on Mn)", "program": "dft", "known_error": "On oxides and halides with a U in our tests, it missed measured formation enthalpies by 0.03 eV per atom and volumes by 2% on average. Its competing phases and elements may have used any of our builds. Put on one zero, their energies agreed within 0.13 meV per atom in nine of ten, but about one magnetic run in fifty ended in another state."}, "notes": ["A learned potential took the relaxation's first steps, and DFT finished it. No distortion of lower symmetry was looked for, except any that an order of spins or orbitals brings, so the crystal may be unstable against one.", "The hull is built from a list of measured and predicted phases of these elements, in the same method. Most of those were relaxed by a learned potential and then loosely by DFT, which in a few left the potential's cell as it was.", "The energies of the metals with a U, and of O₂, F₂ and Cl₂, each have a shift that is fitted to measured formation enthalpies.", "A label such as Mn1 counts that element's sites, in the structure's order.", "The formation energy is relative to bcc Na, fcc Ag, Mn's fitted energy and solid Br₂.", "Our list of phases has no other structure of this formula, so none was compared.", "In our tests on five chlorides and bromides, the gap in r²SCAN with a U was up to 1.5 eV too narrow.", "r²SCAN+U+rVV10 can choose the wrong magnetic order, or give one to a crystal that really has none."], "values": {"formation_energy_eV_per_atom": -1.159, "energy_above_hull_meV_per_atom": 44, "band_gap_eV": 3.22, "gap_is_direct": false, "least_direct_gap_eV": 3.31, "density_g_per_cm3": 4.55, "volume_Å3_per_atom": 26.25, "magnetic_order": "ferrimagnetic", "kind_of_order_is_decided_in_this_method": true, "net_moment_μB_per_formula_unit": 0.0, "dimensions_of_bonding": 3, "is_polar": true, "nearest_neighbours_Å": {"Mn–Br": 2.65, "Ag–Br": 2.75, "Na–Br": 2.83}, "neighbours": {"Na": "6 Br (3 at 2.83 and 3 at 2.97 Å) [NaBr₆ octahedron, angles 79 to 106°]", "Ag": "6 Br (3 at 2.75 and 3 at 3.03 Å) [AgBr₆ octahedron, uneven bonds, angles 76 to 109°]", "Mn1": "6 Br (3 at 2.65 and 3 at 2.75 Å) [MnBr₆ octahedron, angles 87 to 95°]", "Mn2": "6 Br (3 at 2.69 and 3 at 2.72 Å) [MnBr₆ octahedron]", "Br1": "2 Mn at 2.69 and 2.75 Å, 1 Ag at 2.75 Å and 1 Na at 2.97 Å", "Br2": "2 Mn at 2.65 and 2.72 Å, 1 Na at 2.83 Å and 1 Ag at 3.03 Å"}, "shortest_distances_of_other_pairs_Å": {"Na–Mn": 3.68, "Ag–Mn": 3.78}, "lowest_mixture_of_other_formulas": [{"formula": "MnBr2", "space_group": "P-3m1", "share_of_atoms": 0.6, "formation_energy_eV_per_atom": -1.259, "structure_is_from": "the Materials Project"}, {"formula": "AgBr", "space_group": "Fm-3m", "share_of_atoms": 0.2, "formation_energy_eV_per_atom": -0.436, "structure_is_from": "the Materials Project"}, {"formula": "NaBr", "space_group": "Fm-3m", "share_of_atoms": 0.2, "formation_energy_eV_per_atom": -1.8, "structure_is_from": "the Materials Project"}], "energy_above_that_mixture_meV_per_atom": 44}, "structure": {"cell": {"a": 7.002, "c": 18.548}, "sites": [["Na", "3a", 0, 0, 0], ["Ag", "3a", 0, 0, 0.4924], ["Mn", "3a", 0, 0, 0.1985], ["Mn", "3a", 0, 0, 0.696], ["Br", "9b", 0.0386, 0.339, 0.775], ["Br", "9b", 0.043, 0.7013, 0.2737]], "relaxed_in": "r²SCAN+U+rVV10 (U = 1.7 eV on Mn)", "before_relaxation": {"source": "a calculated one from the Alexandria database", "space_group": "R3", "cell": {"a": 7.088, "c": 18.712}, "sites": [["Na", "3a", 0, 0, 0], ["Ag", "3a", 0, 0, 0.4928], ["Mn", "3a", 0, 0, 0.203], ["Mn", "3a", 0, 0, 0.7005], ["Br", "9b", 0.0419, 0.3386, 0.7784], ["Br", "9b", 0.0512, 0.7095, 0.2772]]}}, "notes_on_the_results": {"notes": ["Through its 6 Br, Na shares a face with 1 Mn, edges with 3 Mn, and corners with 6 Ag and 3 Mn. Through its 6 Br, Ag shares a face with 1 Mn, edges with 3 Mn, and corners with 6 Na and 3 Mn. Through its 6 Br, Mn1 shares a face with 1 Na, edges with 3 Ag, and corners with 3 Na and 6 Mn (Mn–Br–Mn 140 to 141°). Through its 6 Br, Mn2 shares a face with 1 Ag, edges with 3 Na, and corners with 3 Ag and 6 Mn (Mn–Br–Mn 140 to 141°).", "Its opposed Mn moments are equal, as in an antiferromagnet, and it counts as ferrimagnetic only because no symmetry relates their sites.", "Occupations of the d shells' natural orbitals, out of 1 for each spin, with U = 1.7 eV on Mn: Mn1, majority 1.00 × 3, 0.99 × 2 and minority 0.10 × 2, 0.03, 0.02 × 2; Mn2, majority 1.00 × 3, 0.99 × 2 and minority 0.10 × 2, 0.02 × 3.", "The band gap is indirect, from a point near k = (0, 0, 0.54) to Γ. At their nearest, the two edges' k-points lie 0.18 Å⁻¹ apart. Both edges of the gap belong to the spin of the negative moments. The least direct gap within one spin lies at Γ. Here k is in the reciprocal axes of the conventional cell."]}, "run_times": {"relaxation_and_ground_state": ["The learned potential PET-OMat, first guess at the structure, which DFT may not use (10 atoms): 9 s on 4 vCPUs (AMD EPYC).", "r²SCAN+U+rVV10 single point, 6 runs (spin-polarised): from 13 s (10 atoms, 3×3×3 k-mesh, light settings) to 25 s (10 atoms, 50 k-points) on 4 vCPUs (Intel Xeon), summing to 1.9 min.", "r²SCAN+U+rVV10 single point, 6 runs (spin-polarised): from 18 s to 28 s (both of those: 20 atoms, 16 k-points, light settings) on 16 vCPUs (Intel Xeon), summing to 2.2 min.", "r²SCAN+U+rVV10 relaxation (10 atoms, 50 k-points, spin-polarised, 5 steps): 13 s on 16 vCPUs (Intel Xeon).", "r²SCAN+U+rVV10 single point with band energies, 2 runs (10 atoms, 162 k-points, spin-polarised): 10 s (bands at 10 k-points) and 24 s (bands at 41 k-points) on 16 vCPUs (Intel Xeon).", "Together these used 56 vCPU-minutes."]}}